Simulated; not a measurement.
{"formula": "Ba6Bi2PSe", "space_group": "P2_1/c", "property": "band gap", "method": {"name": "HSE06, without phonons or spin–orbit coupling", "program": "dft", "known_error": "In our tests HSE06 left no gap in two magnets that are measured to have one of about 1 eV or more."}, "notes": ["The calculation keeps the crystal's symmetry, so it could miss a gap that needs orbitals or charges to order, or atoms to pair."], "caution": "The crystal's structure or ground state is in some doubt; see the notes after the results.", "values": {"band_gap_eV": 0.0}, "structure": {"cell": {"a": 7.963, "b": 9.158, "c": 14.237, "beta": 123.79}, "sites": [["Ba", "4e", 0.1185, 0.046, 0.2458], ["Ba", "4e", 0.2337, 0.6962, 0.0622], ["Ba", "4e", 0.3838, 0.1839, 0.0637], ["Bi", "4e", 0.2943, 0.0971, 0.748], ["P", "2a", 0, 0, 0], ["Se", "2d", 0.5, 0, 0.5]], "relaxed_in": "r²SCAN+rVV10", "starting_structure": "a calculated one from the Alexandria database"}, "ground_state": {"method": "r²SCAN+rVV10", "program": "dft", "energy_above_hull_meV_per_atom": 67, "band_gap_eV": 0.0, "band_gap_with_spin_orbit_eV": 0.0, "magnetic_order": "ferromagnetic", "kind_of_order_is_decided_in_this_method": false}, "notes_on_the_results": {"notes": ["Neither spin has a gap at the Fermi level in HSE06.", "The remaining notes are on the crystal's structure and ground state.", "DFT often gives a metal weak moments that the real one lacks, so this one's may not be real."]}, "run_times": {"this_property": ["HSE06 single point with band energies (20 atoms, 12 k-points, bands at 14 k-points, spin-polarised): 2.4 min on 32 vCPUs (Intel Xeon)."]}}